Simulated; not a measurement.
{"formula": "C14H12CoN4", "space_group": "C2/c", "property": "refractive index and optical absorption", "method": {"name": "r²SCAN+rVV10 by independent particles, moved to HSE06's gap, without excitons, local fields, phonons or spin–orbit coupling", "program": "dft", "known_error": "We have no test on magnets, and in our tests on 54 other crystals with direct gaps over 1.2 eV, it missed the refractive index measured below the gap by 3% on average."}, "notes": ["In a magnet one shift for all transitions is crude, and those within an ion's own shell, which colour many such crystals, are missing.", "HSE06 can open a false gap in a magnetic chalcogenide, pnictide or intermetallic compound of V, Cr, Fe, Co or Ni that is really a metal, or make a real gap far too wide: in one of our tests three times the measured one.", "The onsets share the error of HSE06's gap. In our tests on 44 magnetic insulators of 3d metals, HSE06 missed the measured gap, mostly an edge of absorption, by 0.7 eV on average, and was usually too wide.", "Coordinates of k are in the reciprocal axes of the conventional cell.", "The remaining notes are on the crystal's structure and ground state.", "Without a U, the gap in r²SCAN+rVV10 of a compound with moments on an open d shell can be several times too narrow.", "r²SCAN+rVV10 can choose the wrong magnetic order, or give one to a crystal that really has none."], "caution": "The crystal's structure or ground state is in some doubt; see the notes after the results.", "values": {"refractive_index_at_long_wavelengths": 1.73, "electronic_permittivity": 2.99, "refractive_index_at_589_nm": 1.77, "refractive_index_at_589_nm_by_polarisation": {"along b": 1.54, "along c": 1.79, "along a": 1.97}, "birefringence_at_long_wavelengths": 0.377, "birefringence_at_589_nm": 0.429, "abbe_number": 22, "onset_of_direct_absorption_at_1_per_μm_eV": 3.78, "onset_above_band_gap_eV": 0.02, "onset_of_direct_absorption_at_10_per_μm_eV": 4.3, "direct_absorption_at_589_nm_per_μm": 0, "efficiency_of_an_ideal_solar_cell_0.5_μm_thick_by_direct_absorption_percent": 0.3}, "structure": {"cell": {"a": 24.757, "b": 7.511, "c": 7.214, "beta": 89.92}, "sites": [["Co", "4e", 0, 0.0314, 0.25], ["C", "8f", 0.0979, 0.2229, 0.1268], ["C", "8f", 0.1037, 0.1341, 0.8384], ["C", "8f", 0.1348, 0.2083, 0.9803], ["C", "8f", 0.1981, 0.3306, 0.647], ["C", "8f", 0.1933, 0.2338, 0.9851], ["C", "8f", 0.2237, 0.2877, 0.8298], ["C", "8f", 0.2207, 0.1968, 0.1505], ["N", "8f", 0.0495, 0.1566, 0.0779], ["N", "8f", 0.0535, 0.1002, 0.8982], ["H", "8f", 0.1042, 0.2727, 0.2657], ["H", "8f", 0.1154, 0.0988, 0.6993], ["H", "8f", 0.1604, 0.4048, 0.664], ["H", "8f", 0.1884, 0.2086, 0.5708], ["H", "8f", 0.1974, 0.1493, 0.2683], ["H", "8f", 0.2253, 0.4089, 0.5606]], "relaxed_in": "r²SCAN+rVV10", "starting_structure": "a measured one from the Crystallography Open Database"}, "ground_state": {"method": "r²SCAN+rVV10", "program": "dft", "energy_above_hull_meV_per_atom": 210, "magnetic_order": "antiferromagnetic"}, "notes_on_the_results": {"notes": ["Every transition is moved up by 1.73 eV, which makes the least direct gap 3.77 eV, as in HSE06. That is also its band gap, to within 0.02 eV.", "The transition across r²SCAN+rVV10's least direct gap, at the zone-boundary point k = (0, 0, 0.5), is weak: its Kane energy 2|p|²/m is 0.08 eV, as a mean over polarisations. The first transition at that point whose mean Kane energy is 1 eV or more lies 1.32 eV higher.", "Some polarisation reaches 1 per μm at 3.77 eV, and at 3.97 eV all of them do, a spread of 0.20 eV. The first polarisation lies at 12° from a and the last nearly perpendicular to the ab plane, 81° apart.", "Up to 11 eV, the mean ε₂, smoothed, has 5 peaks, of which the lowest in energy and the most prominent are 1.0 at 4.3 eV, 3.8 at 5.5 eV, 2.6 at 6.1 eV and 3.3 at 6.9 eV.", "The remaining notes are on the crystal's structure and ground state.", "The crystal's relaxation moved far from the starting structure.", "Its volume ends 12% smaller and its cell's b ends 14% shorter than in the measured structure from which it began, which is beyond the usual error."]}, "run_times": {"this_property": ["HSE06 single point with band energies (62 atoms, 15 k-points, bands at 5 k-points, spin-polarised): 1.7 min on 32 vCPUs (AMD EPYC).", "r²SCAN+rVV10 single point with independent-particle optics, 2 runs (62 atoms, 60 k-points, spin-polarised): 4.2 min (1 k-point for the optics, 92 empty bands) and 43 min (167 empty bands) on 16 vCPUs (AMD EPYC).", "Together these used 13 vCPU-hours."]}}